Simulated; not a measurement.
{"formula": "LaPd5Al2", "space_group": "Immm", "property": "Bader charges", "method": {"name": "r²SCAN, with Bader's analysis of the density", "program": "our DFT code", "known_error": "In our tests on over 100 crystals, our DFT code's and VASP's mean charges of an element differed by 0.01 e in the median, and by about 0.3 e at most, in perchlorates, where our DFT code's match a calculation with all the electrons."}, "notes": ["Sites are numbered by element in the order of the structure's list, and are given only where an element's atoms differ by 0.05 e or more.", "A Bader charge is not an oxidation state: in a salt it's usually smaller, and in an alloy it also counts how the atoms share the space.", "Our own script averages the atoms' charges, and gives any maximum of the density on a bond between two like atoms of a non-metal or metalloid to those atoms.", "Electrons between the atoms, as in an electride, count as an atom's unless the density has a maximum there."], "values": {"mean_charges_e": {"La": 1.61, "Pd": -1.04, "Al": 1.79}, "charges_of_unlike_sites_e": {"Pd1": -0.82, "Pd2": -1.09}, "mean_basin_volumes_Å3": {"La": 21.7, "Pd": 21.0, "Al": 7.0}}, "structure": {"cell": {"a": 3.962, "b": 6.97, "c": 10.205}, "sites": [["La", "2a", 0, 0, 0], ["Pd", "2d", 0.5, 0, 0.5], ["Pd", "8l", 0, 0.1981, 0.3546], ["Al", "4j", 0.5, 0, 0.2648]], "relaxed_in": "r²SCAN", "starting_structure": "a calculated one from the Alexandria database"}, "ground_state": {"method": "r²SCAN", "program": "our DFT code", "energy_above_hull_meV_per_atom": 97, "magnetic_order": "none"}, "notes_on_the_results": {"notes": ["The remaining notes are on the crystal's structure and ground state.", "The crystal lies 97 meV per atom above another structure of this formula, one built by analogy with a form of CePd₅Al₂, in space group I4/mmm."]}, "run_times": {"this_property": ["Our DFT code, r²SCAN single point with Bader charges (8 atoms, 640 k-points): 46 s on 4 vCPUs (Intel Xeon)."]}}